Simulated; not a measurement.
{"formula": "Rb3La2CeS6", "space_group": "C2/m", "property": "magnetic ordering temperature, exchange couplings and magnons", "method": {"name": "r²SCAN+rVV10 fit to collinear orders' energies, with a classical Monte Carlo", "program": "The DFT code and UppASD 6.0.2", "known_error": "Our tests had too few crystals with such spins to give its error."}, "notes": ["These values belong to the calculated collinear order, which may well not be the real one, and another order would have others.", "The couplings are from the energies of collinear orders, with the relaxed crystal held. 10 runs were made, in cells of up to 24 atoms. The k-meshes have 30 to 32 points.", "The Curie–Weiss temperature is much rougher than an ordering temperature, and can have the wrong sign where couplings compete.", "With the same couplings, quantum spins S would have mean-field and Curie–Weiss temperatures (S + 1)/S times as large as these classical ones.", "The remaining notes are on the crystal's structure and ground state.", "r²SCAN leaves the 4f electron of trivalent Ce at the Fermi level, which can make an insulator a metal. A partly filled 4f shell has several states in r²SCAN, and a calculation can end in one that is up to 0.1 eV per atom above the lowest.", "r²SCAN+rVV10 can choose the wrong magnetic order, or give one to a crystal that really has none."], "caution": "Some of these results are doubtful; see the notes after them.", "values": {"curie_temperature_K": null}, "structure": {"cell": {"a": 7.41, "b": 12.835, "c": 7.989, "beta": 108.01}, "sites": [["Rb", "2a", 0, 0, 0], ["Rb", "4g", 0, 0.3333, 0], ["La", "4h", 0, 0.1666, 0.5], ["Ce", "2d", 0, 0.5, 0.5], ["S", "4i", 0.2363, 0, 0.7004], ["S", "8j", 0.232, 0.3347, 0.7004]], "relaxed_in": "r²SCAN+rVV10", "starting_structure": "a calculated one from the Alexandria database"}, "ground_state": {"method": "r²SCAN+rVV10", "program": "dft", "energy_above_hull_meV_per_atom": 0, "magnetic_order": "ferromagnetic", "kind_of_order_is_decided_in_this_method": false}, "notes_on_the_results": {"notes": ["Because of the f moments of Ce, none of the figures below is given as a value.", "They are fitted to E = −Σ J e·e over pairs of unit vectors, so a positive J favours parallel spins. There are 4 couplings, out to 9.1 Å, which take in those of longer bonds. The fit misses the energies by 0.00 meV per spin, where those energies span 0.21 meV per spin. The spins are Ce 1.0 μB, by the orders' net moments. Spin–orbit coupling is left out, and the functional describes the f moments of Ce badly, so what follows may be far from the truth.", "The chief couplings in meV, each with the first atom's number of such neighbours: Ce–Ce +0.05 (6 at 7.41 Å), 0.00 (2 at 7.99 Å), 0.00 (2 at 9.06 Å).", "All of one atom's couplings add up to: Ce +0.32 meV.", "In the model this order is stable against every small turn, so no spiral, canting or other order lies lower.", "In a classical Monte Carlo (UppASD) it orders at 0.68 K, against 1.2 K in mean field. In one direction its order has next to no stiffness, since its layers or chains are hardly coupled or since couplings cancel, and a lone layer or chain of such spins never quite orders. So the Monte Carlo's figure is only an estimate: the temperature at which the order spreads across the finite sample that was simulated, or across one of its layers. Whether and where the real crystal orders would depend on its anisotropy and on quantum fluctuations, which are left out. The Curie–Weiss temperature is +1.2 K for these classical spins.", "Magnons, by UppASD's linear spin-wave theory without anisotropy: their band is 0.96 meV wide, and the stiffness D of ħω = Dq² is 2.2 meV Å², the geometric mean of three principal values that run from 0.14 to 8.7. That is an exchange stiffness A of 0.00 pJ/m.", "The remaining notes are on the crystal's structure and ground state.", "The magnetic order is undecided, since the lowest states are too close to rank with confidence. The spins lie 7.4 Å or more apart and hardly couple, so they would be paramagnetic at all but the lowest temperatures.", "Beside the open 4f shell of trivalent Ce, the gap in r²SCAN+rVV10 usually opens at the 4f levels, and one of this size was typically a third of HSE06's in our tests."]}, "run_times": {"this_property": ["r²SCAN+rVV10 single point, 10 runs (24 atoms, spin-polarised): from 18 s (30 k-points) to 40 s (32 k-points) on 16 vCPUs (Intel Xeon), summing to 4.6 min.", "UppASD, classical Heisenberg Monte Carlo temperature scan with the model's ground state and spin waves (1 spin and 5 couplings per cell, supercells of some thousands of spins): 18 s on 16 vCPUs (Intel Xeon).", "Together these used 78 vCPU-minutes."]}}